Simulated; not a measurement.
{"formula": "CuMnO2", "space_group": "R-3m", "property": "the elastic constants, and the bulk, shear and Young's moduli", "method": {"name": "small strains, starting from the crystal as relaxed in LDA", "program": "our DFT code", "run_in": "LDA", "as_run": ["Our DFT code strained the relaxed crystal, in LDA."], "by_quantity": ["bulk modulus: LDA, Hill's mean"], "in_general": "The cell is strained slightly along each independent direction, its atoms are relaxed, and the elastic constants are read from the stresses, in the ground state's own method and magnetic order. The moduli are Hill's means for a dense polycrystal at 0 K. They say how a perfect crystal gives at first, and nothing of when it yields or breaks. Our DFT code, VASP or ABINIT gives the forces and stresses, and our own scripts fit the constants to them. Outside our DFT code they also relax the atoms, and they correct VASP's stress for its cutoff.", "caveats": ["The ground state's runs didn't search the filling of the open d or f shell, so a state of lower energy, perhaps with a gap, may have been missed."]}, "notes": ["Our DFT code strained the relaxed crystal, in LDA."], "structure": {"cell": {"a": 2.756, "c": 17.286}, "sites": [["Cu", "3a", 0, 0, 0], ["Mn", "3b", 0, 0, 0.5], ["O", "6c", 0, 0, 0.1057]], "relaxed_in": "LDA", "starting_structure": "a calculated one from the Materials Project"}, "values": {"bulk_modulus_in_GPa": 213, "shear_modulus_in_GPa": 73, "Young's_modulus_in_GPa": 196}, "notes_on_the_results": {"notes": ["Elastic constants in GPa (atoms relaxed under strains of about 2%, x along a and y in the plane of a and b, averaged over magnetic domains): C₁₁ = 279, C₁₂ = 111, C₁₃ = 177, C₃₃ = 598, C₄₄ = 45.7, C₁₄ = −10.0.", "A polycrystal, by Hill's mean: bulk modulus 213 GPa, shear modulus 72.8 GPa, Young's modulus 196 GPa, Poisson's ratio 0.35."]}, "run_times": {"this_calculation": ["Our DFT code, LDA relaxation in a fixed cell for the elastic constants, 9 runs (4 atoms, 9,477 k-points, spin-polarised): from 57 s (3 steps) to 5.1 min (5 steps) on 16 vCPUs, summing to 26 min."]}}